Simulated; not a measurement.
{"formula": "La3Co7Pt2", "space_group": "R-3m", "property": "electric field gradients and quadrupole couplings", "method": {"name": "r²SCAN", "program": "dft", "known_error": "These runs use the DFT code's usual PAW data, as the ground state did."}, "notes": ["The gradients are for atoms at rest. Vzz is the tensor's principal value of largest size. A coupling is the size of eQVzz/h, for the isotope's tabulated quadrupole moment Q (Stone, IAEA, INDC(NDS)-0833, 2021). A site's number counts its element's sites in the structure's order.", "Spin–orbit coupling is left out, which can move the gradients at and beside Pt. In our tests it moved some heavy elements' by next to nothing, and Bi's in Bi₂Se₃ by over half.", "We haven't compared a gradient at Pt with measurement, so the known error doesn't cover it.", "The remaining notes are on the crystal's structure and ground state.", "r²SCAN puts the magnetic metals Cr, Fe and Co too low in energy beside many of their compounds, so one that has been made can seem unstable, most of all where that element is among its competing phases.", "A non-collinear magnetic order, of which none was calculated, may be lower.", "r²SCAN can give a metal moments that are too large, or that the real one lacks, and can choose the wrong order."], "caution": "The crystal's structure or ground state is in some doubt; see the notes after the results.", "structure": {"cell": {"a": 5.11, "c": 26.766}, "sites": [["La", "3a", 0, 0, 0], ["La", "6c", 0, 0, 0.1389], ["Co", "3b", 0, 0, 0.5], ["Co", "18h", 0.1691, 0.8309, 0.2517], ["Pt", "6c", 0, 0, 0.3319]], "relaxed_in": "r²SCAN", "starting_structure": "a guess, made by putting other elements into a known structure and scaling its cell"}, "values": {"sites": {"La1": {"Vzz_1e21_V_per_m2": 16.8, "asymmetry": 0.0, "isotope": "139La", "quadrupole_coupling_size_MHz": 83.7, "highest_NQR_line_MHz": 17.9}, "La2": {"Vzz_1e21_V_per_m2": -5.97, "asymmetry": 0.0, "isotope": "139La", "quadrupole_coupling_size_MHz": 29.8, "highest_NQR_line_MHz": 6.38}, "Co1": {"Vzz_1e21_V_per_m2": -3.45, "asymmetry": 0.0, "isotope": "59Co", "quadrupole_coupling_size_MHz": 35.0, "highest_NQR_line_MHz": 7.5}, "Co2": {"Vzz_1e21_V_per_m2": 3.29, "asymmetry": 0.27, "isotope": "59Co", "quadrupole_coupling_size_MHz": 33.4, "highest_NQR_line_MHz": 7.11}, "Pt": {"Vzz_1e21_V_per_m2": -18.7, "asymmetry": 0.0, "Vzz_axis": "along c"}}}, "ground_state": {"method": "r²SCAN", "program": "dft", "energy_above_hull_meV_per_atom": 275, "magnetic_order": "ferrimagnetic", "kind_of_order_is_decided_in_this_method": false}, "notes_on_the_results": {"notes": ["By Löwdin's projections in the DFT code, Pt's d orbitals hold 9.05 electrons, and dxy + dx²−y² − (dxz + dyz)/2 − dz² is +0.10, with z along the axis of Vzz. These counts move charge from anions to cations, so they compare only between sites with like neighbours, and to about 0.03 electron. A positive imbalance makes Vzz more positive, but uneven p orbitals, which aren't counted, often outweigh it.", "The gradient at Pt is what is left of large parts that cancel.", "At La1, La2, Co1 and Co2, a coarser mesh of k-points may change the gradient by up to a quarter, or by 0.04 × 10²¹ V/m² where it is small.", "The gradients are those of the magnetic state, whose order, uneven filling of the orbitals or slight distortion can give a site a gradient or an asymmetry that the structure's symmetry forbids. Where it makes a site's atoms differ, the largest is given. Vzz runs from −5.97 to −5.03 at La2 and from −2.82 to +3.29 at Co2. An NQR line leaves out the hyperfine field of that order, which would split it.", "The remaining notes are on the crystal's structure and ground state.", "The magnetic order is undecided, since most of the net moment is that of Co spins, alone or in chains or layers, on which the other spins' couplings largely cancel, and no order was obtained that differs only in that these alternate."]}, "run_times": {"this_property": ["r²SCAN single point with electric field gradients (12 atoms, 1,323 k-points, spin-polarised): 2.2 min on 16 vCPUs (Intel Xeon).", "r²SCAN single point with electric field gradients on a coarser k-mesh as a check (12 atoms, 500 k-points, spin-polarised): 3.2 min on 4 vCPUs (Intel Xeon).", "r²SCAN single point (12 atoms, 500 k-points, spin-polarised): 90 s on 16 vCPUs (AMD EPYC).", "Together these used 72 vCPU-minutes."]}}